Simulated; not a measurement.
{"formula": "BaPtAgBi2", "space_group": "P4/nmm", "property": "Bader charges", "method": {"name": "r²SCAN+rVV10, with Bader's analysis of the density", "program": "our DFT code", "known_error": "In our tests on over 100 crystals, our DFT code's and VASP's mean charges of an element differed by 0.01 e in the median, and by about 0.3 e at most, in perchlorates, where our DFT code's match a calculation with all the electrons."}, "notes": ["Sites are numbered by element in the order of the structure's list, and are given only where an element's atoms differ by 0.05 e or more.", "A Bader charge is not an oxidation state: in a salt it's usually smaller, and in an alloy it also counts how the atoms share the space.", "Our own script averages the atoms' charges, and gives any maximum of the density on a bond between two like atoms of a non-metal or metalloid to those atoms.", "Electrons between the atoms, as in an electride, count as an atom's unless the density has a maximum there.", "The values leave out spin–orbit coupling."], "structure": {"origin_choice": 2, "cell": {"a": 4.915, "c": 11.289}, "sites": [["Ba", "2c", 0.25, 0.25, 0.2516], ["Pt", "2c", 0.25, 0.25, 0.617], ["Ag", "2a", 0.75, 0.25, 0], ["Bi", "2b", 0.75, 0.25, 0.5], ["Bi", "2c", 0.25, 0.25, 0.8592]], "relaxed_in": "r²SCAN+rVV10", "starting_structure": "a calculated one from the Open Quantum Materials Database"}, "values": {"mean_charges_e": {"Ba": 1.31, "Pt": -1.07, "Ag": -0.23, "Bi": 0.0}, "charges_of_unlike_sites_e": {"Bi1": 0.31, "Bi2": -0.32}, "mean_basin_volumes_Å3": {"Ba": 27.7, "Pt": 27.2, "Ag": 24.0, "Bi": 28.8}}, "ground_state": {"method": "r²SCAN+rVV10", "program": "our DFT code", "energy_above_hull_meV_per_atom": 0, "magnetic_order": "none"}, "notes_on_the_results": {"notes": ["The remaining notes are on the crystal's structure and ground state.", "The crystal's relaxation began in space group P2_1/m with 10 atoms in the primitive cell, and ended within 0.03 Å of the higher symmetry of space group P4/nmm."]}, "run_times": {"this_property": ["Our DFT code, r²SCAN+rVV10 single point with Bader charges (10 atoms, 294 k-points): 19 s on 16 vCPUs (AMD EPYC)."]}}